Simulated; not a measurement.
{"formula": "AgPtSbS3", "space_group": "P2_12_12_1", "property": "relaxed structure and formation energy", "method": {"name": "r²SCAN", "program": "our DFT code", "known_error": "On compounds other than oxides and halides in our tests, it missed measured formation enthalpies by 0.06 eV per atom and volumes by 1.6% on average. Its competing phases and elements may have used any of our builds. Put on one zero, their energies agreed within 0.13 meV per atom in nine of ten, but about one magnetic run in fifty ended in another state."}, "notes": ["The values with spin–orbit coupling rest on a further run, with no atom moved. All the others leave it out. In our tests on six compounds, our DFT code and VASP differed by 0.01 eV per atom on average in the coupling's effect on the formation energy.", "The hull is built from a list of measured and predicted phases of these elements, in the same method. Most of those were relaxed by a learned potential and then loosely by DFT, which in a few left the potential's cell as it was.", "In our tests the cohesive energies of 22 transition metals missed by 0.4 eV per atom on average, and a compound carries its elements' errors in proportion.", "A label such as S1 counts that element's sites, in the structure's order.", "The formation energy is relative to fcc Ag, fcc Pt, rhombohedral Sb and orthorhombic S₈.", "Our list of phases has no other structure of this formula, so none was compared.", "r²SCAN puts Cu's and Ag's filled d levels too high, so such a compound's gap is typically 0.6 to 1.1 eV too narrow, and can close."], "values": {"formation_energy_eV_per_atom": -0.347, "energy_above_hull_meV_per_atom": 11, "cohesive_energy_eV_per_atom": 3.67, "band_gap_eV": 1.02, "gap_is_direct": false, "least_direct_gap_eV": 1.05, "density_g_per_cm3": 6.5, "volume_Å3_per_atom": 22.19, "magnetic_order": "none", "formation_energy_with_spin_orbit_eV_per_atom": -0.334, "band_gap_with_spin_orbit_eV": 0.99, "least_direct_gap_with_spin_orbit_eV": 1.01, "dimensions_of_bonding": 3, "is_polar": false, "nearest_neighbours_Å": {"Pt–S": 2.32, "Ag–S": 2.49, "Sb–S": 2.5}, "neighbours": {"Ag": "4 S at 2.49 to 2.60 Å [AgS₄ tetrahedron, angles 97 to 123°]", "Pt": "4 S at 2.32 to 2.36 Å [PtS₄ square, angles 86 to 93°]", "Sb": "4 S (3 at 2.50 to 2.58 and 1 at 3.03 Å) [SbS₄, all to one side, with angles of 77 to 160°]", "S1": "1 Pt at 2.35 Å, 2 Sb at 2.50 and 3.03 Å and 1 Ag at 2.54 Å", "S2": "2 Pt at 2.33 and 2.36 Å, 1 Sb at 2.58 Å and 1 Ag at 2.60 Å", "S3": "1 Pt at 2.32 Å, 2 Ag at 2.49 and 2.50 Å and 1 Sb at 2.51 Å"}, "shortest_distances_of_other_pairs_Å": {"Pt–Sb": 3.37, "Ag–Ag": 3.44, "Ag–Pt": 3.95, "Pt–Pt": 3.99}, "lowest_mixture_of_other_formulas": [{"formula": "AgSbS2", "space_group": "C2/c", "share_of_atoms": 0.667, "formation_energy_eV_per_atom": -0.264, "structure_is_from": "the Materials Project"}, {"formula": "PtS", "space_group": "P4_2/mmc", "share_of_atoms": 0.333, "formation_energy_eV_per_atom": -0.546, "structure_is_from": "the Materials Project"}], "energy_above_that_mixture_meV_per_atom": 11}, "structure": {"cell": {"a": 4.981, "b": 7.974, "c": 13.406}, "sites": [["Ag", "4a", 0.0443, 0.1394, 0.4407], ["Pt", "4a", 0.0153, 0.6112, 0.7458], ["Sb", "4a", 0.0199, 0.1511, 0.1297], ["S", "4a", 0.1854, 0.126, 0.9127], ["S", "4a", 0.2239, 0.356, 0.7121], ["S", "4a", 0.2159, 0.5941, 0.9019]], "relaxed_in": "r²SCAN", "before_relaxation": {"source": "a calculated one from the Open Quantum Materials Database", "space_group": "P2_12_12_1", "cell": {"a": 5.049, "b": 7.986, "c": 13.415}, "sites": [["Ag", "4a", 0.0387, 0.1042, 0.4466], ["Pt", "4a", 0.0183, 0.6356, 0.7458], ["Sb", "4a", 0.0315, 0.1307, 0.134], ["S", "4a", 0.1911, 0.1508, 0.9114], ["S", "4a", 0.2245, 0.3791, 0.7107], ["S", "4a", 0.2349, 0.6225, 0.8997]]}}, "notes_on_the_results": {"notes": ["DFT reaches this structure both by itself and after a learned potential has taken the relaxation's first steps. No distortion of lower symmetry was looked for, except any that an order of spins or orbitals brings, so the crystal may be unstable against one.", "Through its 4 S, Ag shares corners with 2 Ag (Ag–S–Ag 87°), 5 Pt and 5 Sb. Through its 4 S, Pt shares edges with 2 Sb, and corners with 5 Ag, 2 Pt (Pt–S–Pt 117°) and 1 Sb. Through its 4 S, Sb shares edges with 2 Pt, and corners with 5 Ag, 1 Pt and 2 Sb (Sb–S–Sb 111°).", "No moments survive from a start with parallel spins.", "The band gap is indirect, from a point near k = (0.17, 0, 0) to a point near k = (0.3, 0, 0). At their nearest, the two edges' k-points lie 0.17 Å⁻¹ apart. The least direct gap lies at a point near k = (0.26, 0, 0). Here k is in the reciprocal axes of the conventional cell."]}, "run_times": {"relaxation_and_ground_state": ["The learned potential PET-MAD, first guess at the structure, which DFT may not use (24 atoms): 15 s on 4 vCPUs (AMD EPYC).", "Our DFT code, r²SCAN single point, 3 runs (24 atoms): from 17 s (12 k-points) to 57 s (24 k-points, spin-polarised) on 4 vCPUs (AMD EPYC), summing to 2.1 min.", "Our DFT code, r²SCAN single point (24 atoms, 80 k-points): 17 s on 16 vCPUs (AMD EPYC).", "Our DFT code, r²SCAN relaxation (24 atoms, 40 k-points, 13 steps): 50 s on 16 vCPUs (AMD EPYC).", "Our DFT code, r²SCAN relaxation (24 atoms, 12 k-points, 9 steps): 41 s on 4 vCPUs (AMD EPYC).", "Our DFT code, r²SCAN single point with band energies, 3 runs (24 atoms, 24 k-points): from 13 s (bands at 14 k-points) to 22 s (bands at 25 k-points) on 16 vCPUs (AMD EPYC), summing to 53 s.", "Our DFT code, r²SCAN+SOC single point with band energies (24 atoms, 12 k-points, bands at 15 k-points): 36 s on 16 vCPUs (AMD EPYC).", "Together these used 54 vCPU-minutes."]}}